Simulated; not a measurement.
{"formula": "Zn2SiO4", "space_group": "Pnma", "property": "band gap under pressure", "method": {"name": "r²SCAN, from cells of slightly less and more volume with the shape and atoms relaxed, at 0 K", "program": "dft", "known_error": "In our tests of r²SCAN on nine mostly stiff crystals without moments, the gap's dE/d ln V was on average 1.0 eV from the measured one and its dE/dP 7 meV per GPa, though a soft crystal's error per GPa can be many times that."}, "notes": ["The remaining notes are on the crystal's structure and ground state.", "A crystal with this formula and space group has been made, but this one began from another, predicted structure, and needn't have the same arrangement of atoms.", "The gap in r²SCAN is typically 20 to 30% too narrow, by our tests."], "caution": "Some of these results are doubtful; see the notes after them.", "structure": {"cell": {"a": 10.255, "b": 6.011, "c": 4.787}, "sites": [["Zn", "4a", 0, 0, 0], ["Zn", "4c", 0.2199, 0.25, 0.4844], ["Si", "4c", 0.404, 0.25, 0.9265], ["O", "4c", 0.0518, 0.25, 0.7176], ["O", "4c", 0.4071, 0.25, 0.265], ["O", "8d", 0.1646, 0.5328, 0.2803]], "relaxed_in": "r²SCAN", "starting_structure": "a calculated one from the Materials Project"}, "values": {"gap_slope_with_pressure_meV_per_GPa": 32.9, "gap_slope_with_log_volume_eV": -4.9, "least_direct_gap_slope_with_log_volume_eV": -5.87, "hydrostatic_bulk_modulus_GPa": 149}, "ground_state": {"method": "r²SCAN", "program": "dft", "energy_above_hull_meV_per_atom": 63, "band_gap_eV": 3.43, "magnetic_order": "none"}, "notes_on_the_results": {"notes": ["With 2% less and more volume (steps of 0.02 in ln V), and the shape and atoms relaxed, the pressure changes by +3.12 and −2.83 GPa, which is a bulk modulus of 149 GPa. Each 1% of volume changes a by 0.50%, b by 0.28% and c by 0.23%.", "The r²SCAN gap changes by +96 meV when squeezed and by −100 meV when stretched, so dE/d ln V is −4.90 eV and dE/dP is 32.9 meV per GPa.", "The least direct gap changes by +117 meV when squeezed and by −118 meV when stretched, so its dE/d ln V is −5.87 eV and its dE/dP is 39.4 meV per GPa.", "In this method a strain lowers the structure's energy, so it is mechanically unstable, and these results are for it with its symmetry kept.", "The remaining notes are on the crystal's structure and ground state.", "The crystal lies 63 meV per atom above another structure of this formula, a measured one (COD 9007627) in space group R-3."]}, "run_times": {"this_property": ["r²SCAN relaxation in a fixed cell, 6 runs (28 atoms, 120 k-points): from 7 s (2 steps) to 32 s (5 steps) on 16 vCPUs, summing to 1.8 min.", "r²SCAN single point with band energies, 3 runs (28 atoms, 36 k-points): from 5 s (bands at 50 k-points) to 13 s (bands at 72 k-points) on 16 vCPUs, summing to 29 s.", "Together these used 37 vCPU-minutes."]}}